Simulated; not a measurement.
{"formula": "Pd5Cu2", "space_group": "C2/c", "property": "Bader charges", "method": {"name": "r²SCAN, with Bader's analysis of the density", "program": "our DFT code", "known_error": "In our tests on over 100 crystals, our DFT code's and VASP's mean charges of an element differed by 0.01 e in the median, and by about 0.3 e at most, in perchlorates, where our DFT code's match a calculation with all the electrons."}, "notes": ["Sites are numbered by element in the order of the structure's list, and are given only where an element's atoms differ by 0.05 e or more.", "A Bader charge is not an oxidation state: in a salt it's usually smaller, and in an alloy it also counts how the atoms share the space.", "Our own script averages the atoms' charges, and gives any maximum of the density on a bond between two like atoms of a non-metal or metalloid to those atoms.", "Electrons between the atoms, as in an electride, count as an atom's unless the density has a maximum there."], "caution": "The crystal's structure or ground state is in some doubt; see the notes after the results.", "structure": {"cell": {"a": 12.112, "b": 4.651, "c": 7.011, "beta": 93.34}, "sites": [["Pd", "4e", 0, 0.1817, 0.25], ["Pd", "8f", 0.1366, 0.1756, 0.9624], ["Pd", "8f", 0.215, 0.3327, 0.3219], ["Cu", "8f", 0.0704, 0.3279, 0.6078]], "relaxed_in": "r²SCAN", "starting_structure": "a calculated one from the Alexandria database"}, "values": {"mean_charges_e": {"Pd": -0.11, "Cu": 0.27}, "charges_of_unlike_sites_e": {"Pd1": -0.15, "Pd2": -0.12, "Pd3": -0.08}, "mean_basin_volumes_Å3": {"Pd": 15.2, "Cu": 11.2}}, "ground_state": {"method": "r²SCAN", "program": "our DFT code", "energy_above_hull_meV_per_atom": 34, "magnetic_order": "ferromagnetic", "kind_of_order_is_decided_in_this_method": false}, "notes_on_the_results": {"notes": ["The remaining notes are on the crystal's structure and ground state.", "The magnetic order is undecided, since the lowest states are too close to rank with confidence. DFT often gives a metal weak moments that the real one lacks, so this one's may not be real."]}, "run_times": {"this_property": ["Our DFT code, r²SCAN single point with Bader charges (14 atoms, 480 k-points, spin-polarised): 64 s on 16 vCPUs (AMD EPYC)."]}}